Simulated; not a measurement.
{"material": "amorphous SiO₂/largely crystalline HfO₂ with an oxide layer of 75% Ba and 25% Sr", "family": "dipole layers between amorphous silica and largely crystalline hafnia", "design": {"dopant": "Sr", "codopant": "Ba", "share": 75}, "added_cations_1e14_per_cm2": {"Ba": 5.44, "Sr": 1.81}, "method": "Learned potentials made this structure. NEP89 quenched the two films, and PET-MAD relaxed them, and then, with every mass set to 25 u, melted the middle of the stack at 5000 K, held it at 3200 K for 4.5 ps, cooled it to 1400 K in 9 ps and then to 100 K, and relaxed it. r²SCAN at 500 eV (PAW, Γ point, dipole correction) then relaxed it for up to 12 steps, towards 0.12 eV/Å. Atoms tagged 0 stayed where the potentials put them, and those tagged 2 moved as one body. The undoped stacks' and crystalline oxides' values were calculated beforehand in the DFT code, with the same PAW files. A threshold shift is the vacuum step of a blank, which is the same stack with a layer of HfO₂, less this stack's.", "check_against_measurements": "This method missed its check: for six elements, differences between mean shifts were 0.32 V off, where 0.25 was allowed and predicting no change gives 0.44. That supports a large change's direction, and not its size. The other quantities are unchecked. No measured shift was compared for Ba. Measured with Sr alone, in other stacks: the most negative of five caps of unknown dose (Kirsch et al., Applied Physics Letters, 2008), whose shifts were 0.25 to 0.6 V in size (Sivasubramani et al., VLSI Symposium 2007).", "limits": "There is no silicon channel, gate metal or fixed charge, and the layer was put at the interface by hand. The potentials have no explicit long-range electrostatics. PET-MAD's energies favour large dipoles more than r²SCAN's do, so it probably exaggerates differences between layers. The slab's free faces can set its gap. The melt's height is fixed by an assumed volume for each oxide, which the added thickness mostly repeats.", "note": "This is one small glass. Its step scatters from glass to glass by 0.6 to 1.2 V, depending on the layer, so only the mean of many is a prediction. A state's shares are as the DFT code divides it among the atoms, and another division would give other shares.", "zero_of_the_shifts": "The blank only adds HfO₂ to HfO₂, which should shift nothing, yet its vacuum step lies 0.26 ± 0.05 V from that of the stack with no layer, for an unknown cause. So the zero of these shifts is unsure by about that much, and those from the blank were mostly more negative than the measured ones.", "threshold_shift_of_all_cells_V": {"mean": -1.369, "standard_error": 0.078, "cells": 128, "mean_from_the_stack_with_no_layer": -1.104}, "r2SCAN": {"vacuum_step_hafnia_less_silica_eV": 0.524, "slab_gap_eV": 3.509, "highest_filled_state_shares": {"Si": 0.0, "O": 0.92, "Hf": 0.03, "Ba": 0.04, "Sr": 0.01}, "lowest_empty_state_shares": {"Si": 0.28, "O": 0.69, "Hf": 0.0, "Ba": 0.02, "Sr": 0.0}, "threshold_shift_V": -1.897, "largest_force_left_eV_per_angstrom": 0.052, "dopants": {"Ba": {"effective_coordination_number": 4.81, "oxygen_bond_angstrom": 2.655, "share_of_its_oxygens_on_Si": 0.46, "share_of_its_oxygens_on_Hf": 0.54}, "Sr": {"effective_coordination_number": 5.06, "oxygen_bond_angstrom": 2.507, "share_of_its_oxygens_on_Si": 0.5, "share_of_its_oxygens_on_Hf": 0.5}}, "Si_O_Si_bridges": 44, "oxygens_on_one_Si": 8, "O_O_bonds": 0}, "structure_from_the_learned_potentials": {"cell_angstrom": [10.5, 10.5, 30.0], "elements": "Si Si Si O Si O Si O O O O Si Si Si Si O O Si O Si Si O O Si O Si O O Si O O Si O Si O Si Si O Si Si Si O O O O O O O O Si O O O O Si O O O O O O O O O O O O O O O O O O Hf Hf O O O O O O O O O Hf O O O O O O O O Hf O O O Hf O Hf O O Hf O Hf Hf Hf O O O Hf O O Hf Hf O O Hf O O Hf Hf O O O Hf Hf O O Hf Hf O Hf O O O O Hf Hf O O Hf O O O Ba Ba Ba O Ba Ba O O O Ba O O O Sr Sr", "tags": "1011110001110111010111011010011010000100011100000101010010010000010101112111121121112221222121112212112211222222221122221121211112112121121212211111111111111111", "positions_angstrom": [[9.175, 4.874, 13.495], [4.583, 10.281, 6.405], [4.479, 6.044, 10.784], [0.462, 0.994, 11.076], [9.417, 0.78, 11.537], [7.335, 3.694, 10.294], [7.96, 3.932, 8.791], [3.571, 0.845, 5.647], [2.392, 4.998, 7.909], [7.705, 4.245, 13.019], [5.672, 6.858, 9.949], [3.342, 9.582, 13.412], [2.43, 1.911, 6.164], [2.003, 1.25, 11.458], [5.735, 3.205, 10.408], [3.0, 0.849, 10.193], [4.439, 0.126, 8.008], [1.553, 3.794, 13.085], [9.932, 1.533, 7.663], [8.678, 7.302, 11.743], [7.392, 2.626, 12.748], [4.462, 6.494, 12.325], [4.771, 2.489, 9.186], [3.169, 6.557, 13.402], [4.811, 4.486, 10.717], [3.667, 1.329, 8.81], [3.126, 6.44, 10.007], [2.744, 3.464, 5.736], [8.448, 7.494, 6.962], [3.115, 9.986, 14.94], [2.595, 8.076, 13.182], [3.612, 7.319, 6.692], [1.838, 3.03, 14.443], [7.721, 10.218, 6.223], [0.664, 5.128, 6.043], [2.115, 6.365, 8.74], [6.062, 6.389, 8.431], [2.392, 0.197, 12.613], [2.249, 4.91, 6.284], [8.604, 1.15, 8.517], [9.87, 1.815, 6.06], [10.437, 4.055, 12.91], [9.852, 8.182, 10.923], [9.289, 6.436, 12.973], [9.361, 3.34, 5.722], [0.924, 1.578, 5.595], [7.606, 2.42, 8.332], [9.434, 7.773, 8.24], [8.337, 8.736, 5.921], [9.815, 7.14, 9.664], [4.711, 6.505, 7.57], [6.015, 2.317, 11.766], [7.852, 10.403, 7.836], [8.741, 2.183, 11.976], [9.651, 4.77, 6.466], [9.295, 4.494, 8.038], [0.667, 6.328, 9.405], [6.132, 10.405, 5.878], [3.072, 6.178, 5.636], [8.696, 0.586, 10.026], [4.128, 8.732, 6.106], [7.008, 7.414, 7.656], [8.808, 6.131, 6.131], [6.715, 4.896, 8.42], [2.352, 7.602, 7.702], [9.098, 10.236, 12.675], [8.712, 0.802, 5.48], [2.189, 5.323, 12.953], [2.51, 1.845, 7.791], [2.126, 2.831, 11.846], [8.593, 6.281, 10.362], [7.349, 8.009, 12.223], [8.699, 1.677, 24.447], [3.509, 6.977, 20.304], [8.802, 10.488, 20.423], [1.022, 8.683, 17.139], [7.255, 5.31, 20.32], [8.669, 3.427, 22.492], [1.821, 3.802, 19.434], [2.507, 8.962, 19.553], [1.015, 8.663, 24.52], [4.645, 8.593, 20.905], [7.124, 3.4, 18.724], [4.606, 3.224, 18.7], [4.824, 5.165, 22.976], [8.703, 8.669, 24.456], [8.666, 10.416, 22.5], [4.308, 6.427, 18.577], [5.944, 3.418, 22.68], [3.454, 1.669, 24.458], [8.672, 6.927, 22.491], [4.788, 1.663, 20.855], [0.699, 6.921, 22.691], [3.496, 3.261, 20.352], [9.763, 3.456, 18.774], [9.757, 5.179, 20.795], [3.455, 8.66, 24.447], [7.413, 6.918, 24.073], [0.999, 5.432, 17.135], [10.079, 5.173, 22.978], [1.602, 6.684, 19.831], [6.007, 8.627, 16.077], [7.408, 3.422, 24.073], [3.42, 6.898, 22.498], [8.324, 7.051, 20.151], [3.687, 10.366, 20.328], [10.079, 8.668, 22.989], [3.414, 10.422, 22.502], [3.415, 3.409, 22.493], [3.453, 5.156, 24.453], [10.08, 1.67, 22.985], [1.012, 1.671, 24.515], [1.01, 5.171, 24.51], [7.411, 10.42, 24.081], [5.994, 5.253, 18.519], [2.333, 1.408, 20.15], [0.692, 3.42, 22.694], [2.164, 10.416, 24.09], [6.264, 8.666, 24.504], [0.693, 10.418, 22.707], [8.429, 3.522, 20.34], [7.284, 9.015, 17.485], [6.258, 5.169, 24.502], [7.179, 0.607, 17.665], [8.7, 5.177, 24.443], [0.458, 5.242, 18.967], [6.03, 1.626, 18.981], [8.688, 8.94, 16.176], [9.913, 1.808, 20.87], [2.163, 6.912, 24.083], [0.622, 8.568, 19.012], [1.241, 1.873, 17.232], [4.823, 1.67, 22.982], [9.869, 8.641, 20.867], [6.261, 1.675, 24.505], [6.085, 4.802, 16.636], [7.639, 9.025, 19.679], [4.831, 8.664, 22.98], [0.708, 1.918, 19.058], [5.938, 10.419, 22.696], [10.276, 10.499, 19.008], [2.163, 3.416, 24.081], [5.945, 6.915, 22.682], [7.123, 6.969, 18.346], [7.188, 1.869, 14.134], [0.857, 0.527, 15.194], [3.603, 8.472, 16.888], [6.319, 6.364, 14.693], [4.855, 9.585, 12.867], [8.13, 3.033, 16.387], [6.055, 9.578, 10.724], [9.064, 5.039, 15.079], [4.741, 0.065, 18.697], [7.441, 1.526, 20.412], [2.974, 3.992, 16.494], [4.325, 5.119, 20.841], [3.717, 6.339, 14.884], [9.733, 6.997, 18.703], [10.222, 7.06, 15.929], [7.156, 9.913, 14.191]]}, "structure_after_r2SCAN": {"cell_angstrom": [10.5, 10.5, 30.0], "elements": "Si Si Si O Si O Si O O O O Si Si Si Si O O Si O Si Si O O Si O Si O O Si O O Si O Si O Si Si O Si Si Si O O O O O O O O Si O O O O Si O O O O O O O O O O O O O O O O O O Hf Hf O O O O O O O O O Hf O O O O O O O O Hf O O O Hf O Hf O O Hf O Hf Hf Hf O O O Hf O O Hf Hf O O Hf O O Hf Hf O O O Hf Hf O O Hf Hf O Hf O O O O Hf Hf O O Hf O O O Ba Ba Ba O Ba Ba O O O Ba O O O Sr Sr", "tags": "1011110001110111010111011010011010000100011100000101010010010000010101112111121121112221222121112212112211222222221122221121211112112121121212211111111111111111", "positions_angstrom": [[9.261, 4.865, 13.404], [4.583, 10.281, 6.405], [4.492, 6.055, 10.773], [0.48, 0.963, 11.115], [9.423, 0.776, 11.524], [7.343, 3.698, 10.291], [7.96, 3.932, 8.791], [3.571, 0.845, 5.647], [2.392, 4.998, 7.909], [7.766, 4.258, 12.964], [5.672, 6.874, 9.934], [3.396, 9.549, 13.397], [2.43, 1.911, 6.164], [2.029, 1.212, 11.476], [5.74, 3.21, 10.411], [2.995, 0.824, 10.178], [4.439, 0.126, 8.008], [1.581, 3.768, 13.046], [9.932, 1.533, 7.663], [8.678, 7.304, 11.726], [7.428, 2.642, 12.731], [4.513, 6.493, 12.307], [4.771, 2.489, 9.186], [3.247, 6.522, 13.407], [4.824, 4.496, 10.689], [3.667, 1.329, 8.81], [3.125, 6.436, 10.006], [2.744, 3.464, 5.736], [8.448, 7.494, 6.962], [3.23, 9.939, 14.931], [2.655, 8.036, 13.189], [3.612, 7.319, 6.692], [1.744, 2.991, 14.409], [7.721, 10.218, 6.223], [0.664, 5.128, 6.043], [2.115, 6.365, 8.74], [6.062, 6.389, 8.431], [2.415, 0.141, 12.607], [2.249, 4.91, 6.284], [8.604, 1.15, 8.517], [9.87, 1.815, 6.06], [10.5, 4.102, 12.712], [9.854, 8.185, 10.907], [9.31, 6.448, 12.942], [9.361, 3.34, 5.722], [0.924, 1.578, 5.595], [7.606, 2.42, 8.332], [9.434, 7.773, 8.24], [8.337, 8.736, 5.921], [9.819, 7.136, 9.66], [4.711, 6.505, 7.57], [6.034, 2.331, 11.77], [7.852, 10.403, 7.836], [8.766, 2.191, 11.941], [9.651, 4.77, 6.466], [9.295, 4.494, 8.038], [0.662, 6.319, 9.388], [6.132, 10.405, 5.878], [3.072, 6.178, 5.636], [8.728, 0.586, 10.007], [4.128, 8.732, 6.106], [7.008, 7.414, 7.656], [8.808, 6.131, 6.131], [6.715, 4.896, 8.42], [2.352, 7.602, 7.702], [8.992, 10.209, 12.594], [8.712, 0.802, 5.48], [2.281, 5.277, 12.956], [2.51, 1.845, 7.791], [2.19, 2.794, 11.828], [8.596, 6.277, 10.343], [7.332, 7.973, 12.194], [8.984, 1.582, 24.351], [3.79, 6.89, 20.22], [9.102, 10.404, 20.341], [1.234, 8.577, 17.068], [7.54, 5.237, 20.232], [8.954, 3.332, 22.396], [2.101, 3.713, 19.366], [2.796, 8.874, 19.45], [1.299, 8.568, 24.424], [4.934, 8.497, 20.807], [7.382, 3.332, 18.652], [4.858, 3.116, 18.581], [5.108, 5.07, 22.881], [8.987, 8.574, 24.36], [8.951, 10.321, 22.404], [4.572, 6.357, 18.485], [6.228, 3.323, 22.584], [3.738, 1.574, 24.363], [8.957, 6.832, 22.395], [5.092, 1.573, 20.746], [0.984, 6.826, 22.595], [3.788, 3.167, 20.254], [10.034, 3.362, 18.697], [10.033, 5.095, 20.704], [3.739, 8.565, 24.351], [7.698, 6.823, 23.977], [1.216, 5.306, 17.06], [10.364, 5.078, 22.882], [1.88, 6.603, 19.746], [6.206, 8.556, 16.024], [7.692, 3.328, 23.977], [3.705, 6.804, 22.403], [8.598, 6.969, 20.06], [3.989, 10.266, 20.233], [10.364, 8.573, 22.894], [3.698, 10.327, 22.406], [3.699, 3.314, 22.397], [3.737, 5.061, 24.357], [10.364, 1.576, 22.889], [1.297, 1.576, 24.419], [1.294, 5.076, 24.415], [7.695, 10.325, 23.985], [6.254, 5.186, 18.447], [2.638, 1.315, 20.061], [0.976, 3.326, 22.598], [2.449, 10.321, 23.994], [6.548, 8.571, 24.408], [0.977, 10.323, 22.611], [8.701, 3.44, 20.253], [7.504, 8.977, 17.413], [6.543, 5.074, 24.406], [7.417, 0.575, 17.487], [8.984, 5.082, 24.348], [0.738, 5.145, 18.911], [6.295, 1.55, 18.874], [8.902, 8.94, 16.095], [10.199, 1.716, 20.782], [2.447, 6.817, 23.988], [0.901, 8.466, 18.959], [1.507, 1.775, 17.182], [5.107, 1.575, 22.886], [10.142, 8.539, 20.765], [6.545, 1.58, 24.41], [6.347, 4.733, 16.567], [7.928, 8.974, 19.56], [5.115, 8.569, 22.884], [0.998, 1.838, 19.013], [6.223, 10.324, 22.6], [10.587, 10.41, 18.937], [2.448, 3.322, 23.985], [6.23, 6.82, 22.586], [7.389, 6.903, 18.263], [7.235, 1.897, 14.118], [0.889, 0.267, 15.356], [3.82, 8.388, 16.844], [6.454, 6.297, 14.651], [4.891, 9.587, 12.808], [8.422, 2.963, 16.345], [6.15, 9.618, 10.729], [9.235, 4.966, 14.99], [5.056, -0.064, 18.604], [7.74, 1.424, 20.27], [3.156, 3.843, 16.393], [4.632, 5.024, 20.724], [3.843, 6.289, 14.865], [10.007, 6.895, 18.612], [10.357, 6.933, 15.972], [7.158, 9.945, 14.22]]}, "run_times": ["melt and quench of 2 cells with the learned potential PET-MAD, 64 runs (160 atoms): 3,698 to 8,943 s each on 4 vCPUs (AMD EPYC, Intel Xeon).", "r²SCAN relaxation, 128 runs (160 atoms): 133 to 767 s each on 16 vCPUs (AMD EPYC, Intel Xeon).", "HSE06 single point, 4 runs (160 atoms): 456 to 1,087 s each on 16 vCPUs (AMD EPYC, Intel Xeon)."]}